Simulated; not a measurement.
{"material": "amorphous In₂O₃", "defect": "H in place of O", "method": "These results are calculated by density functional theory, in the hybrid HSE06 unless a key names another functional. The film is modelled by 6 periodic cells, with no surface, which were chosen from 8 for a low energy and a wide gap. First the learned potential PET-MAD-S 1.6 quenched them from the melt at about 60 K/ps, with springs to keep hot anions from pairing. r²SCAN then aged each by keeping whichever of over 100 local disturbances lowered it, and r²SCAN+rVV10 relaxed it to zero stress. Plain r²SCAN then relaxed its atoms once more. Each site is a random O atom of a cell. The film only relaxes about the defect, and isn't melted or annealed with it, so an impurity that was there during growth may be bonded otherwise. Our plane-wave PAW DFT code relaxed each charge at fixed volume and spin, first in r²SCAN (500 eV) from distorted starts and from the neighbouring charges' structures, and then in HSE06 (450 eV) from the best of those, at the k-point (¼, ¼, ¼), with Γ too for the band edges. Spin–orbit coupling and zero-point motion are left out. Charged cells have Kumagai and Oba's correction, and vertical levels that of Gake et al., both in our own code, with the film's dielectric constants from perturbation theory in r²SCAN, at Γ in one to three of its cells.", "known_error": "In our tests, mostly on vacancies, H and main-group guests in oxides and nitrides, a site's thermodynamic level in HSE06 moved by 0.05 eV in VASP at the same structures (root mean square), by 0.2 in a cell four times as large, and by 0.2 with 60% more starts, which moved a mean of six sites by 0.1. Most hardly moved, and a few by 1 eV or more. Those starts moved HSE06's vertical levels by 0.4 eV, and formation energies in both HSE06 and r²SCAN by 0.2, apart from two sites in Si₃N₄. Where we compared them, HSE06's gaps of such cells lay from about 1.5 eV under measured ones (SiO₂ and AlN) to about 1 over (Nb₂O₅), so whether a level near an edge is in a real film's gap isn't settled.", "check_against_measurements": "In HSE06, eleven vertical levels in amorphous oxides were 0.9 eV from measured absorption, photoemission and detrapping energies (root mean square), which misses our bar of 0.6, though an absorption also has the attraction that these leave out. The error in a change was 1.2 eV, against 2.1 for predicting none. HSE06's thermodynamic levels in two silicate glasses failed against redox potentials in melts: under 80% of pairs were in order, and changes were worse than predicting none. A melt compensates each charge and these cells don't, and the errors follow the defect's charge, by about 1 eV for each unit.", "definitions": "A level is the Fermi level at which two relaxed charges are equal in energy, whatever barrier lies between them. A vertical level keeps the atoms of its first charge, and has no attraction between electron and hole. Each method's edges are its own highest filled and lowest empty levels of the same cell with nothing added. They can be tail states, and they and the film's own traps can lie on the miscoordinated atoms that a fast quench leaves. U is the level at which a charge gains an electron less that at which it loses one. It is given only at sites where every carrier is on or beside the defect, so its mean needn't be the difference of the mean levels. A carrier counts as spread if under about half of it lies in a sphere of 15 atoms' volume. So small a cell can't hold a shallow, hydrogen-like state. A state with no unpaired electron is spin-restricted. Each method has its own state of each charge, which is the lowest that it found, except that one with a spread carrier has to be 0.7 eV lower to count, and one with a carrier trapped elsewhere 0.5 eV. Charges that weren't tried can be lower, as the film itself can trap further carriers. A bond is any contact within 0.45 Å of the covalent radii's sum that no third atom bridges at over 80°. Formation energies have the Fermi level at the method's own valence edge, and exchange atoms with H₂ molecules and O₂ molecules. They leave out what the glass itself gained, where undoing the defect shows a gain. An atom's spin or share is that in its Voronoi cell.", "charges_tried": ["+1", "0", "−1"], "site": "1 of 6", "place_angstrom": [7.68, 1.35, 9.94], "bonds_of_the_O_that_was_there_in_r2scan": "In at 2.18, In at 2.22, In at 2.24, In at 2.25 Å", "the_host_cells_atoms_by_number_of_bonds_in_r2scan": {"In": {"5": 13, "6": 28, "7": 1}, "O": {"3": 12, "4": 51}}, "structure_before_relaxing_made_from_the_r2scan_host": {"lattice_angstrom": [[11.032, 0.12, -0.12], [0.121, 11.403, -0.137], [-0.122, -0.139, 10.785]], "positions_angstrom": {"In1": [1.84, 6.7, 9.29], "In2": [9.65, 4.87, 6.31], "In3": [7.88, 2.33, 7.94], "In4": [6.54, 10.0, 7.52], "In5": [6.27, 4.1, 5.9], "In6": [9.14, 10.82, 5.7], "In7": [10.49, 5.0, 2.98], "In8": [1.48, 9.78, 8.03], "In9": [4.71, 3.44, 9.56], "In10": [9.07, 2.32, 4.21], "In11": [7.63, 8.54, 10.56], "In12": [1.3, 7.07, 5.53], "In13": [3.9, 9.38, 10.35], "In14": [7.4, 5.58, 8.67], "In15": [5.98, 8.79, 2.44], "In16": [9.4, 11.39, 9.0], "In17": [10.43, 6.89, 0.0], "In18": [6.09, 0.4, -0.04], "In19": [8.51, 10.86, 2.52], "In20": [4.2, 5.75, 4.13], "In21": [5.63, 0.68, 4.68], "In22": [3.38, 11.33, 2.55], "In23": [8.11, 2.72, 0.98], "In24": [0.84, 10.87, 4.02], "In25": [10.73, 3.53, 9.24], "In26": [0.56, 1.65, 6.93], "In27": [2.47, 4.25, 6.71], "In28": [9.64, 7.98, 3.02], "In29": [0.61, 9.61, 0.47], "In30": [5.18, 3.11, 2.17], "In31": [4.46, 6.92, 7.6], "In32": [0.08, 1.75, 1.26], "In33": [7.37, 5.61, 2.56], "In34": [3.83, 9.44, 5.34], "In35": [2.07, 2.82, 3.87], "In36": [2.38, 7.63, 2.38], "In37": [2.73, 0.99, 10.05], "In38": [7.23, 7.51, 5.22], "In39": [3.84, 1.33, 7.13], "In40": [9.63, 8.28, 7.76], "In41": [2.28, 4.39, 0.65], "In42": [5.04, 6.34, 0.45], "O43": [11.32, 8.32, 9.04], "O44": [1.25, 2.34, 10.48], "O45": [8.19, 3.18, 5.94], "O46": [2.03, 0.44, 7.96], "O47": [2.35, 4.81, 4.66], "O48": [10.49, 6.82, 6.45], "O49": [4.59, 5.3, 6.25], "O50": [3.22, 8.25, 8.75], "O51": [1.77, 9.74, 2.3], "O52": [2.76, 11.08, 4.61], "O53": [3.21, 3.07, 8.21], "O54": [5.43, 2.2, 6.05], "O55": [7.74, 0.29, 7.35], "O56": [4.25, 8.27, 1.21], "O57": [9.4, 1.28, 2.34], "O58": [3.17, 7.62, 4.33], "O59": [4.07, -0.02, 0.77], "O60": [2.27, 2.23, 5.83], "O61": [5.77, 9.8, 9.49], "O62": [5.76, 6.7, 9.25], "O63": [0.51, 6.91, 3.53], "O64": [2.31, 6.27, 7.27], "O65": [6.32, 3.76, 8.32], "O66": [4.71, 1.2, 9.24], "O67": [3.56, 5.47, -0.8], "O68": [9.75, 8.83, 0.98], "O69": [7.11, 10.25, 1.09], "O70": [8.75, 7.01, 9.4], "O71": [9.45, 6.16, 1.63], "O72": [8.15, 9.0, 6.35], "O73": [1.39, 7.55, 0.58], "O74": [6.29, 4.51, 0.84], "O75": [9.89, 3.36, 0.29], "O76": [3.86, 2.96, 0.55], "O77": [7.71, 0.51, 4.41], "O78": [5.44, 8.33, 6.4], "O79": [8.49, 3.82, 2.78], "O80": [10.48, 10.32, 7.35], "O81": [6.51, 1.6, 1.68], "O82": [0.45, 3.77, 7.38], "O83": [7.8, 9.0, 3.48], "O84": [1.85, 9.01, 6.16], "O85": [5.81, 4.33, 3.77], "O86": [10.61, 3.81, 4.65], "O87": [10.48, 0.92, 5.24], "O88": [7.49, 5.86, 6.55], "O89": [0.61, 5.17, 10.15], "O90": [10.02, 1.73, 8.23], "O91": [4.06, 1.83, 3.42], "O92": [5.01, 10.98, 6.34], "O93": [8.71, 6.36, 4.12], "O94": [8.34, 9.6, 8.96], "O95": [6.86, 7.3, 1.11], "O96": [2.03, 10.34, 10.03], "O97": [5.9, 6.99, 3.65], "O98": [10.11, 9.96, 3.85], "O99": [1.35, 1.07, 2.79], "O100": [1.04, 3.75, 2.24], "O101": [5.05, 10.3, 3.54], "O102": [3.52, 5.69, 2.01], "O103": [8.98, 4.29, 8.34], "O104": [10.66, 11.5, -0.05], "H105": [7.68, 1.35, 9.94]}}, "gap_in_hse06_ev": 2.2, "gap_in_r2scan_ev": 1.18, "levels": [{"charges": "+1/0", "above_valence_edge_in_hse06_ev": null, "below_conduction_edge_in_hse06_ev": null, "notes_on_hse06": ["Here there is no value, as a carrier is spread over the cell at charge 0."]}, {"charges": "0/−1", "above_valence_edge_in_hse06_ev": null, "below_conduction_edge_in_hse06_ev": null, "notes_on_hse06": ["Here there is no value, as a carrier is spread over the cell at charge 0 and −1."]}], "states_in_hse06": [{"charge": "+1", "unpaired_electrons": 0, "lowest_of_the_charges_tried_at_fermi_levels": "throughout the gap", "formation_energy_in_hse06_ev": 0.39, "formation_energy_in_r2scan_ev": 1.49, "correction_included_in_hse06_ev": 0.07, "bonds_of_the_added_H": "In at 1.95, In at 1.96 Å", "unpaired_electrons_tried_in_either_method": [0], "starts": {"HSE06": 1, "r²SCAN": 7}, "largest_force_ev_per_angstrom": 0.031, "relaxed_positions_of_atoms_that_moved_over_0.15_angstrom": {"In3": [7.85, 2.31, 7.6], "In5": [6.27, 4.16, 5.68], "In7": [10.33, 5.08, 2.93], "In8": [1.43, 9.94, 8.02], "In9": [4.8, 3.63, 9.67], "In10": [9.07, 2.29, 4.05], "In14": [7.48, 5.45, 8.66], "In21": [5.77, 0.63, 4.86], "In22": [3.44, 11.37, 2.72], "In23": [7.85, 3.26, 0.56], "In24": [0.67, 11.09, 3.71], "In30": [5.2, 2.96, 2.19], "In35": [1.63, 3.02, 3.99], "In36": [2.26, 7.73, 2.42], "In39": [3.95, 1.38, 7.25], "In42": [4.8, 6.48, 0.38], "O45": [8.23, 3.28, 5.72], "O47": [2.23, 4.93, 4.72], "O50": [3.61, 7.75, 9.32], "O51": [1.66, 9.85, 2.19], "O52": [2.53, 10.92, 4.58], "O53": [3.53, 3.19, 8.15], "O54": [5.8, 2.23, 6.37], "O56": [4.14, 8.36, 1.38], "O57": [9.82, 0.95, 2.54], "O62": [5.55, 5.8, 9.12], "O65": [6.88, 3.31, 9.25], "O67": [3.37, 5.34, -0.65], "O71": [9.27, 6.25, 1.59], "O74": [6.19, 4.62, 0.95], "O75": [9.76, 3.11, 0.04], "O79": [8.5, 3.79, 2.61], "O81": [6.7, 1.77, 1.38], "O84": [2.21, 8.79, 6.58], "O90": [9.93, 1.74, 8.11], "O91": [4.47, 1.62, 3.57], "O95": [6.66, 7.38, 0.97], "O99": [1.53, 1.29, 2.72], "O100": [0.82, 3.83, 2.17], "O101": [5.05, 10.22, 3.72], "O102": [3.38, 5.78, 2.04], "O103": [9.06, 4.31, 8.1], "O104": [10.75, 11.51, -0.22], "H105": [7.67, 0.74, 9.92]}}, {"charge": "0", "unpaired_electrons": 1, "carriers": "some spread over the cell", "bonds_of_the_added_H": "In at 1.94, In at 1.96 Å", "atoms_with_most_spin": [{"atom": "In35", "spin": 0.02, "from_the_added_atom_angstrom": 7.1, "bonds": "O at 2.09, O at 2.13, O at 2.15, O at 2.15, O at 2.22 Å"}], "unpaired_electrons_tried_in_either_method": [1], "starts": {"HSE06": 3, "r²SCAN": 10}, "largest_force_ev_per_angstrom": 0.015, "relaxed_positions_of_atoms_that_moved_over_0.15_angstrom": {"In2": [9.71, 4.91, 6.17], "In3": [7.85, 2.33, 7.59], "In5": [6.27, 4.16, 5.68], "In7": [10.33, 5.08, 2.93], "In8": [1.43, 9.95, 8.02], "In9": [4.8, 3.63, 9.66], "In10": [9.07, 2.29, 4.04], "In21": [5.77, 0.63, 4.85], "In22": [3.44, 11.37, 2.71], "In23": [7.85, 3.27, 0.56], "In24": [0.66, 11.09, 3.7], "In30": [5.19, 2.96, 2.19], "In35": [1.64, 3.02, 3.98], "In36": [2.25, 7.73, 2.42], "In39": [3.96, 1.38, 7.24], "In42": [4.8, 6.48, 0.38], "O45": [8.23, 3.28, 5.71], "O47": [2.22, 4.93, 4.72], "O50": [3.61, 7.75, 9.31], "O51": [1.66, 9.85, 2.18], "O52": [2.53, 10.92, 4.58], "O53": [3.52, 3.19, 8.15], "O54": [5.8, 2.23, 6.37], "O56": [4.13, 8.36, 1.37], "O57": [9.82, 0.95, 2.53], "O62": [5.54, 5.8, 9.12], "O65": [6.88, 3.31, 9.25], "O67": [3.36, 5.34, -0.66], "O71": [9.26, 6.25, 1.59], "O74": [6.18, 4.62, 0.95], "O75": [9.75, 3.1, 0.03], "O79": [8.5, 3.8, 2.6], "O81": [6.7, 1.78, 1.37], "O84": [2.2, 8.8, 6.57], "O89": [0.46, 5.17, 10.14], "O90": [9.93, 1.75, 8.1], "O91": [4.46, 1.62, 3.57], "O95": [6.65, 7.38, 0.96], "O99": [1.54, 1.29, 2.71], "O100": [0.82, 3.83, 2.16], "O101": [5.04, 10.22, 3.71], "O102": [3.38, 5.78, 2.03], "O103": [9.06, 4.32, 8.09], "O104": [10.74, 11.52, -0.22], "H105": [7.68, 0.73, 9.95]}}, {"charge": "−1", "unpaired_electrons": 0, "carriers": "some spread over the cell", "bonds_of_the_added_H": "In at 1.93, In at 1.95 Å", "unpaired_electrons_tried_in_either_method": [0, 2], "starts": {"HSE06": 2, "r²SCAN": 17}, "largest_force_ev_per_angstrom": 0.01, "relaxed_positions_of_atoms_that_moved_over_0.15_angstrom": {"In2": [9.71, 4.91, 6.16], "In3": [7.85, 2.33, 7.58], "In5": [6.27, 4.16, 5.67], "In7": [10.34, 5.08, 2.93], "In8": [1.44, 9.95, 8.02], "In9": [4.8, 3.64, 9.65], "In10": [9.08, 2.29, 4.03], "In21": [5.77, 0.64, 4.85], "In22": [3.44, 11.37, 2.71], "In23": [7.84, 3.27, 0.56], "In24": [0.66, 11.08, 3.7], "In35": [1.65, 3.01, 3.97], "In36": [2.25, 7.73, 2.41], "In39": [3.96, 1.38, 7.24], "In42": [4.8, 6.47, 0.39], "O45": [8.23, 3.28, 5.7], "O47": [2.22, 4.93, 4.71], "O50": [3.6, 7.76, 9.3], "O51": [1.66, 9.85, 2.18], "O52": [2.53, 10.92, 4.58], "O53": [3.52, 3.19, 8.15], "O54": [5.8, 2.23, 6.37], "O56": [4.13, 8.36, 1.37], "O57": [9.82, 0.94, 2.53], "O62": [5.54, 5.8, 9.12], "O65": [6.88, 3.31, 9.25], "O67": [3.36, 5.35, -0.66], "O71": [9.25, 6.25, 1.6], "O74": [6.17, 4.63, 0.95], "O75": [9.74, 3.09, 0.02], "O79": [8.5, 3.8, 2.6], "O81": [6.69, 1.79, 1.38], "O84": [2.2, 8.8, 6.57], "O86": [10.65, 3.75, 4.51], "O89": [0.45, 5.17, 10.14], "O90": [9.93, 1.75, 8.1], "O91": [4.45, 1.62, 3.57], "O95": [6.66, 7.38, 0.97], "O99": [1.54, 1.28, 2.7], "O100": [0.82, 3.82, 2.15], "O101": [5.04, 10.22, 3.71], "O102": [3.37, 5.77, 2.03], "O103": [9.07, 4.33, 8.08], "O104": [10.75, 11.52, -0.23], "H105": [7.69, 0.72, 9.96]}}]}